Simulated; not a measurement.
{"reaction": "[BMe2(OtBu)]2 → 2 BMe2(OtBu)", "what": "Splitting the dimer of (tert-butoxy)dimethylborane, in the gas", "ligands": {"Me": "methyl", "OtBu": "tert-butoxo"}, "about": "Each species is calculated as one uncharged molecule in vacuum, in its lowest form found, whatever its form in a real solid, liquid or vapour. Molecules are chosen to fill series, and some have never been made.", "series": ["Splitting the dimer of MMe2(OtBu), in the gas", "Splitting the dimer of B(OtBu)Z2, in the gas", "Splitting the dimer of BMe2Z, in the gas"], "method": {"program": "The DFT code, in Gaussian basis sets, with all electrons and scalar relativity (X2C).", "structures": "Shapes, conformers and spins were searched with the learned potential OrbMol-v2. The lowest few of each spin were then relaxed in PBE0-D3(BJ), which also gave the harmonic vibrations. That used x2c-TZVPPall on C and H, and the energies' basis on other atoms.", "energies": "Single points on those structures, each with a search for lower electronic states, in x2c-TZVPPall (quadruple zeta from K on) with added diffuse functions, and with no counterpoise correction. Open shells are unrestricted, and so is a singlet where that lowers it. Each species has the spin that is lowest in ωB97M-V, which is the main method. ωB97M(2) is a double hybrid.", "CCSD(T)": "On restricted Hartree–Fock orbitals, in x2c-TZVPPall, plus MP2's change on going to x2c-QZVPPall with added diffuse functions. Hf to Hg instead have cc-pwCVTZ-PP and cc-pwCVQZ-PP, with core potentials. The valence is correlated, with any shells just under it, and the rest is frozen. It isn't extrapolated to a complete basis.", "thermal_terms": "An ideal gas at 1 bar, of rigid rotors with PBE0-D3(BJ)'s unscaled harmonic vibrations. The entropy of modes under about 100 cm⁻¹ is damped by Grimme's formula. Only one conformer counts, so entropies and free energies of floppy molecules are rough. All the methods share these terms, and the spin–orbit shift.", "charges_and_bond_orders": "Intrinsic charges and spin populations come from the DFT code's own form of intrinsic atomic orbitals, and bond orders are Wiberg–Mayer indices in similar orbitals.", "spin_orbit_coupling": "Only degenerate radicals' first-order lowering is counted, from their PBE0 orbitals, or for a free atom from the DFT code's built-in PBE atom."}, "check_against_measurements": "This reaction counts as unchecked, as the check had too few cases like it. On 20 measured enthalpies of splitting dimers (halides of Li, Na, K, Al, Ga, In, Sn and Fe, and Al2Me6), ωB97M-V is off by a mean of 5 kJ/mol (3.1%), and passes the marks that were set beforehand.", "check_of_the_search": "Of 139 random reactions that were searched again, with 2.5 times the effort and other random starts, 0 of 263 species and 2 of 32 saddles came out over 4 kJ/mol lower. The largest fall in a barrier was 41 kJ/mol (13%). The reaction enthalpies moved by a mean of 0.1 kJ/mol (0.04%). That leaves out 1 whose repeat hadn't ended.", "products_less_reactants": {"enthalpy_at_298_K_kJ_per_mol": {"ωB97M-V": 27.1, "PBE0-D3(BJ)": 19.9, "r²SCAN-D4": 14.1, "ωB97M(2)": 21.4, "CCSD(T)": 26.5}, "agreement": "The 5 values agree on its sign. They span 13 kJ/mol, or 48% of ωB97M-V's.", "its_parts_kJ_per_mol": {"ωB97M-V electronic energy": 35.4, "spin–orbit shift": 0.0, "PBE0-D3(BJ) zero-point energy": -13.6, "heating to 298 K": 5.3}, "PBE0-D3(BJ)_entropy_at_298_K_J_per_mol_K": 261, "ωB97M-V_Gibbs_energy_at_1_bar_kJ_per_mol": {"298 K": -51, "500 K": -102, "700 K": -151}, "D3(BJ)_dispersion's_part_of_PBE0's_value_kJ_per_mol": 42.8}, "ceilings_on_the_rate": {"method": "A rough ceiling, as no path was searched: the equilibrium constant, times the rate at which the two products would rejoin if every collision of hard spheres 5 Å across did so, and at most kT/h. A barrier to rejoining, a change of spin or the need to line up makes the real rate lower, perhaps by powers of ten. It's the forward rate alone, in the high-pressure limit, so a small molecule at a reactor's pressure can be far slower, and a surface far faster. The rates aren't checked against measurements, and an error of 10 kJ/mol changes one 8-fold at 300 °C. The methods share their entropies, whose error can be tenfold too, and isn't in the spread.", "200 °C": "In every method it's at the cap that kT/h sets, 10^13.0 per s, so the energies don't limit it.", "300 °C": "In every method it's at the cap that kT/h sets, 10^13.1 per s, so the energies don't limit it.", "400 °C": "In every method it's at the cap that kT/h sets, 10^13.1 per s, so the energies don't limit it."}, "species": [{"species": "[BMe2(OtBu)]2", "name": "(tert-butoxy)dimethylborane dimer", "formula": "C12H30B2O2", "spin": "singlet", "starts_relaxed": {"by the learned potential": 64, "by DFT, until clearly higher": 4}, "in_PBE0-D3(BJ)": {"bonds_to_the_centre": [{"ligand": "Me", "count": 4, "distances_Å": {"B–C": 1.599}, "bond_order": 0.96, "relaxed_force_constant_N_per_m": 326, "ligand's_intrinsic_charge_e": -0.19}, {"ligand": "OtBu", "count": 2, "binds": "bridging", "distances_Å": {"B–O": [1.56, 1.56]}, "sum_of_those_bonds'_orders": 1.36, "ligand's_intrinsic_charge_e": -0.03}], "angles_degrees": {"C–B–C": [116], "C–B–O": [112, 114], "O–B–O": [85]}, "distance_between_the_centres_Å": 2.299, "bond_order_between_the_centres": 0.02, "centre's_charge_e": {"intrinsic": 0.41, "Bader": 2.12}, "dipole_moment_D": 0.0, "highest_filled_level_eV": -6.77, "orbital_gap_eV": 6.54, "zero_point_energy_kJ_per_mol": 1086.5, "entropy_at_298_K_J_per_mol_K": 583, "strongest_harmonic_infrared_bands_[cm⁻¹,km/mol]": [[938, 147], [1027, 198], [1047, 657], [1330, 282], [3108, 146]], "atoms_Å": "B 0.000 0.000 0.000; C 1.068 0.883 0.798; H 1.237 1.835 0.289; H 0.755 1.110 1.821; H 2.045 0.395 0.849; C 0.330 -0.273 -1.540; H 0.354 0.652 -2.123; H -0.386 -0.949 -2.017; H 1.322 -0.718 -1.649; C -1.358 2.735 -0.517; C -2.245 1.513 -0.359; C -2.765 1.055 -1.714; C -3.401 1.843 0.569; O -1.460 0.478 0.270; H -0.519 2.534 -1.182; H -0.968 3.056 0.449; H -1.942 3.551 -0.945; H -3.403 0.178 -1.614; H -3.354 1.857 -2.164; H -1.945 0.814 -2.388; H -3.984 2.660 0.140; H -3.034 2.155 1.547; H -4.063 0.988 0.700; B -1.895 -0.826 1.006; C -2.962 -1.710 0.208; H -3.131 -2.662 0.716; H -2.649 -1.936 -0.815; H -3.939 -1.222 0.157; C -2.225 -0.553 2.546; H -2.249 -1.479 3.129; H -1.510 0.122 3.023; H -3.217 -0.108 2.655; C -0.537 -3.562 1.523; C 0.351 -2.339 1.365; C 0.871 -1.881 2.720; C 1.507 -2.670 0.437; O -0.434 -1.304 0.737; H -1.375 -3.361 2.188; H -0.926 -3.882 0.557; H 0.048 -4.377 1.951; H 1.508 -1.005 2.620; H 1.459 -2.683 3.170; H 0.051 -1.641 3.394; H 2.090 -3.486 0.866; H 1.140 -2.981 -0.541; H 2.169 -1.815 0.306"}}, {"species": "BMe2(OtBu)", "name": "(tert-butoxy)dimethylborane", "formula": "C6H15BO", "spin": "singlet", "starts_relaxed": {"by the learned potential": 32, "by DFT, until clearly higher": 1}, "in_PBE0-D3(BJ)": {"bonds_to_the_centre": [{"ligand": "Me", "count": 2, "distances_Å": {"B–C": 1.58}, "bond_order": 0.99, "relaxed_force_constant_N_per_m": 348, "ligand's_intrinsic_charge_e": -0.17}, {"ligand": "OtBu", "count": 1, "distances_Å": {"B–O": 1.357}, "bond_order": 1.23, "relaxed_force_constant_N_per_m": 621, "ligand's_intrinsic_charge_e": -0.15}], "angles_degrees": {"C–B–C": [119], "C–B–O": [115, 126]}, "centre's_charge_e": {"intrinsic": 0.47, "Bader": 2.12}, "dipole_moment_D": 1.43, "highest_filled_level_eV": -7.77, "orbital_gap_eV": 7.54, "zero_point_energy_kJ_per_mol": 536.5, "entropy_at_298_K_J_per_mol_K": 422, "strongest_harmonic_infrared_bands_[cm⁻¹,km/mol]": [[1154, 70], [1228, 114], [1338, 132], [1382, 426], [3141, 113]], "atoms_Å": "B 0.000 0.000 0.000; C -1.104 0.483 -1.022; H -1.356 -0.201 -1.832; H -0.753 1.412 -1.487; H -2.024 0.744 -0.495; C 0.007 0.613 1.451; H -0.836 0.203 2.019; H -0.147 1.695 1.435; H 0.921 0.392 2.003; C 0.177 -2.688 -1.657; C 1.276 -1.663 -1.422; C 1.470 -0.753 -2.625; C 2.582 -2.375 -1.105; O 0.987 -0.899 -0.244; H 0.441 -3.337 -2.494; H 0.049 -3.308 -0.769; H -0.777 -2.213 -1.885; H 0.546 -0.254 -2.914; H 1.820 -1.336 -3.478; H 2.220 0.007 -2.401; H 2.890 -3.006 -1.940; H 3.370 -1.647 -0.907; H 2.464 -3.000 -0.219"}}], "notes_on_the_results": {"remarks": ["The dimer is bridged by 2 OtBu."]}, "run_times": ["search over shapes, conformers and spins, with the learned potential OrbMol-v2, 2 runs (23 to 46 atoms): 120 to 863 s each on 4 vCPUs (AMD EPYC).", "PBE0-D3(BJ) relaxations and vibrations, in the DFT code (46 atoms): 611 s on 16 vCPUs (AMD EPYC).", "single points in four functionals, with PBE0's charges and bond orders, in the DFT code (46 atoms): 377 s on 16 vCPUs (AMD EPYC).", "PBE0-D3(BJ) relaxations and vibrations, in the DFT code (23 atoms): 147 s on 8 vCPUs (AMD EPYC).", "single points in four functionals, with PBE0's charges and bond orders, in the DFT code (23 atoms): 130 s on 8 vCPUs (AMD EPYC).", "CCSD(T) in a triple-zeta basis, and MP2 in a quadruple-zeta one, in the DFT code (46 atoms): 195 s on one H200.", "CCSD(T) in a triple-zeta basis, and MP2 in a quadruple-zeta one, in the DFT code (23 atoms): 275 s on 32 vCPUs (AMD EPYC)."]}